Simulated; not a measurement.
{"formula": "Ba4TiIr2O10", "space_group": "Cmc2_1", "property": "spin–orbit splittings at the band edges", "method": {"name": "r²SCAN with spin–orbit coupling", "program": "dft", "known_error": "In our tests on 11 semiconductors with no atom heavier than tellurium, r²SCAN's split-off energies were typically 5% under the measured ones (in Carrier and Wei, arXiv:cond-mat/0403409), while its gaps are usually too narrow, and its spin splittings have had only one test against measurement (Sakano et al., arXiv:1205.3005)."}, "notes": ["The bands, and so the gap, were made self-consistent with spin–orbit coupling, with no atom moved.", "Coordinates of k are in the reciprocal axes of the conventional cell."], "caution": "Some of these results are doubtful; see the notes after them.", "structure": {"cell": {"a": 5.8, "b": 13.322, "c": 13.097}, "sites": [["Ba", "4a", 0, 0.0108, 0], ["Ba", "4a", 0, 0.214, 0.2473], ["Ba", "4a", 0, 0.281, 0.5255], ["Ba", "4a", 0, 0.4878, 0.779], ["Ti", "4a", 0, 0.386, 0.0444], ["Ir", "4a", 0, 0.1274, 0.7404], ["Ir", "4a", 0, 0.2455, 0.8856], ["O", "4a", 0, 0.0185, 0.2316], ["O", "4a", 0, 0.2137, 0.0343], ["O", "4a", 0, 0.2849, 0.7338], ["O", "4a", 0, 0.4802, 0.5352], ["O", "8b", 0.2209, 0.3554, 0.9232], ["O", "8b", 0.2362, 0.1347, 0.8551], ["O", "8b", 0.248, 0.3716, 0.1357]], "relaxed_in": "r²SCAN", "starting_structure": "a guess, made by putting other elements into another crystal's structure, and relaxing or resizing it with learned potentials"}, "values": {"r²SCAN_gap_without_the_coupling_eV": 0.59, "r²SCAN_gap_with_the_coupling_eV": 0.6, "valence_top_at": "near k = (0.54, 0.04, 0)", "conduction_bottom_at": "near k = (0, 0.83, 0)", "valence_spin_splitting_meV": 75, "conduction_spin_splitting_meV": 18, "conduction_spin_splitting_coefficient_α_eV_Å": 0.12}, "ground_state": {"method": "r²SCAN", "program": "dft", "energy_above_hull_meV_per_atom": 0, "magnetic_order": "none"}, "notes_on_the_results": {"notes": ["r²SCAN's gap with the coupling, 0.60 eV, is well under HSE06's with spin–orbit coupling, 1.67, which can make the spin splittings many times too large.", "Without the coupling, neither edge is a threefold level that lies clear of the other bands, so no split-off energy is given.", "Spins at the valence edge: the band's two branches lie 75 meV apart, with their spins roughly along [0 1 0]. The edge is a valley away from the k-points at which time reversal makes them meet, so it has no linear coefficient. Of such points the band comes nearest to the edge at the zone-boundary point k = (0.5, 0.5, 0), 26 meV lower, near which its branches part by 2αk, with α of 0.27 eV Å along [3 −1 0], 0.07 along [0 0 1], and next to nothing at right angles to both.", "Spins at the conduction edge: the band's two branches lie 18 meV apart. The edge lies 0.079 Å⁻¹ from the zone-boundary point k = (0, 1, 0), where time reversal makes them meet, and 2.1 meV lower than the band there. Near that point they part by 2αk, with a linear coefficient α of 0.12 eV Å along [0 1 0], 0.06 along [1 0 0], and next to nothing at right angles to both. The spins keep mostly to one axis, along [1 0 0]. Their component along it makes up 93% of their squared length, with each direction of k weighted by its splitting squared. But the spin–orbit field that splits the branches keeps less to one axis than the spins do, since they follow it more fully along some axes than along others. The field's share, which is the largest α² over the sum of α² along α's three principal axes, is 80%, and counts as the overall share. Rashba's pattern makes up 24% of the spins' squared length, with the same weights.", "The remaining notes are on the crystal's structure and ground state.", "In our tests on compounds of Rh, Ir, Pd, Pt or Au with oxygen or a halogen, so narrow a gap in r²SCAN was typically 45 to 65% narrower than HSE06's, which may itself be too wide."]}, "run_times": {"this_property": ["r²SCAN+SOC single point with band energies (34 atoms, 30 k-points, with a search for the band edges over many further k-points): 3.4 min on 16 vCPUs (AMD EPYC)."]}}